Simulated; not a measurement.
{"formula": "Rb2LaSmO4", "space_group": "P2/m", "property": "effective masses", "method": {"name": "r²SCAN without spin–orbit coupling or phonons, as the bare bands' conductivity masses, averaged over each edge's carriers at 300 K", "program": "Our DFT code and BoltzTraP2 26.3.1", "known_error": "We have no test with 4f electrons in the core, and in our tests against HSE06 with spin–orbit coupling, r²SCAN's mean masses were 8% off for the electrons of 12 semiconductors and 13% off for the holes of nine, which were mostly too light."}, "notes": ["A carrier's mass is the harmonic mean over directions.", "The distance to the next band is the least at one k-point, among the states within 0.1 eV of the edge.", "Real 4f levels, which are left out, can lie within the gap, and then take the place of a band edge.", "Coordinates of k are in the reciprocal axes of the conventional cell.", "The remaining notes are on the crystal's structure and ground state.", "Sm is calculated as trivalent, with its 4f electrons held in the core, so their moment and levels are left out. Its PAW file is pslibrary's, regenerated with an added f projector that was set by agreement with VASP.", "Sm's empty 4f level may really lie below the conduction band, and narrow the gap.", "The gap in r²SCAN is usually too narrow, unless a real 4f level lies inside it."], "values": {"electron_mass_mₑ": 0.67, "electron_masses_by_direction_mₑ": {"at 11° from [10−1]": 0.62, "at 15° from [101]": 0.7, "along b": 0.71}, "electron_density_of_states_mass_mₑ": 0.89, "effective_density_of_conduction_states_at_300_K_per_cm3": 2.1e+19, "conduction_bottom_at": "zone-boundary point k = (0.5, 0.5, −0.5)", "distance_to_the_next_conduction_band_eV": 0.06, "hole_mass_mₑ": 1.5, "hole_masses_by_direction_mₑ": {"at 5° from a": 0.88, "along b": 1.7, "at 5° from the normal to the ab plane": 3.4}, "hole_density_of_states_mass_mₑ": 1.6, "effective_density_of_valence_states_at_300_K_per_cm3": 4.9e+19, "valence_top_at": "zone-boundary point k = (0.5, 0.5, −0.5)", "distance_to_the_next_valence_band_eV": 0.07}, "structure": {"cell": {"a": 6.342, "b": 3.657, "c": 6.874, "beta": 107.92}, "sites": [["Rb", "1a", 0, 0, 0], ["Rb", "1e", 0.5, 0.5, 0], ["La", "1f", 0, 0.5, 0.5], ["Sm", "1g", 0.5, 0, 0.5], ["O", "2m", 0.2352, 0, 0.6815], ["O", "2n", 0.2801, 0.5, 0.3191]], "relaxed_in": "r²SCAN", "starting_structure": "a calculated one from the Alexandria database"}, "ground_state": {"method": "r²SCAN", "program": "our DFT code", "energy_above_hull_meV_per_atom": 5, "magnetic_order_without_4f_moments": "none"}, "run_times": {"this_property": ["Our DFT code, r²SCAN single point with band energies (8 atoms, 60 k-points, bands at 100 k-points): 18 s on 4 vCPUs (Intel Xeon).", "Our DFT code, r²SCAN single point with band energies, 4 runs (8 atoms, 60 k-points): from 6 s (bands at 266 k-points) to 12 s (bands at 320 k-points) on 16 vCPUs (Intel Xeon), summing to 34 s.", "BoltzTraP2, band interpolation and Boltzmann transport (8 atoms, 7 bands, 597 irreducible k-points): 9 s on 4 vCPUs (AMD EPYC).", "Together these used 11 vCPU-minutes."]}}